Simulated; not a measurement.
{"formula": "Li2WO4", "space_group": "R-3", "property": "relaxed structure and ground state", "method": {"name": "r²SCAN", "program": "dft", "spin_orbit_shift_from": {"band gap": "r²SCAN+SOC", "formation energy": "r²SCAN+SOC"}, "in_general": "The crystal is relaxed with density functional theory in a plane-wave PAW code, using r²SCAN, a meta-GGA functional, with spin. DFT starts from a learned potential's guess (PET-MAD or PET-OMat) where that lies near the starting structure, and from the starting structure too where the guess goes far. A few collinear magnetic orders are tried wherever a moment survives, and the relaxation keeps the starting symmetry unless such an order lowers it. All this is at 0 K, for perfectly ordered crystals, without zero-point energy, spin–orbit coupling, a Hubbard U or long-range dispersion forces."}, "structure": {"cell": {"a": 14.336, "c": 9.553}, "sites": [["Li", "18f", 0.0191, 0.2112, 0.4135], ["Li", "18f", 0.0241, 0.2148, 0.085], ["W", "18f", 0.0202, 0.2157, 0.7493], ["O", "18f", 0.0008, 0.3287, 0.7477], ["O", "18f", 0.0913, 0.2166, 0.9034], ["O", "18f", 0.0884, 0.2143, 0.5942], ["O", "18f", 0.098, 0.2073, 0.2495]], "relaxed_in": "r²SCAN", "starting_structure": "a measured one from the Crystallography Open Database", "before_relaxation": {"space_group": "R-3", "cell": {"a": 14.361, "c": 9.602}, "sites": [["Li", "18f", 0.014, 0.205, 0.409], ["Li", "18f", 0.027, 0.214, 0.089], ["W", "18f", 0.0204, 0.2157, 0.7493], ["O", "18f", 0.001, 0.3285, 0.7498], ["O", "18f", 0.0909, 0.2147, 0.9007], ["O", "18f", 0.097, 0.2205, 0.5972], ["O", "18f", 0.0995, 0.2112, 0.25]]}}, "values": {"volume_Å3_per_atom": 13.49, "density_g_per_cm3": 4.6, "formation_energy_eV_per_atom": -2.422, "cohesive_energy_eV_per_atom": 5.63, "band_gap_eV": 5.64, "least_direct_gap_eV": 5.69, "formation_energy_with_spin_orbit_eV_per_atom": -2.415, "band_gap_with_spin_orbit_eV": 5.6, "magnetic_order": "none"}, "measured": ["Measured at an unlisted temperature: a = 14.361 Å and c = 9.602 Å (Zachariasen and Plettinger, Acta Crystallographica 14, 229, 1961; COD 2310515). The relaxed volume is 0.9% smaller. In the measured cell, the relaxed fractional coordinates put every atom within 0.12 Å of its measured place."], "notes_on_the_results": {"notes": ["Relaxed Li₂WO₄: space group R-3, 42 atoms in the primitive cell, 13.49 Å³ per atom, 4.60 g/cm³", "Neighbours: Li1 and Li2 have 4 O at 1.93 to 1.99 Å [LiO₄ tetrahedron, angles 100 to 116°]. W has 4 O (3 at 1.78 and 1 at 1.79 Å) [WO₄ tetrahedron]. O1, O2, O3 and O4 have 1 W at 1.78 to 1.79 Å and 2 Li at 1.93 to 1.99 Å. The shortest Li–Li distance is 3.14 Å and Li–W 3.21 Å.", "Formation energy: −2.422 eV per atom, from bcc Li (space group Im-3m), bcc W (space group Im-3m) and O₂ molecules.", "Cohesive energy: 5.63 eV per atom, from free atoms. The elements' own are Li 1.58, W 7.97, O 2.84. The calculated values leave out spin–orbit coupling, which lowers the cohesive energy of this crystal by 0.06 eV per atom, to 5.57. That estimate combines the change in its formation energy with those in the elements' own cohesive energies.", "Magnetism: no moments survive from a start with parallel spins.", "Band gap (r²SCAN): 5.64 eV, indirect, from Γ to a point near k = (0.04, 0.96, 0.01). The least direct gap is 5.69 eV, at a point near k = (0.02, 0.87, 0.01). Here k is in the reciprocal axes of the conventional cell.", "Band gap in r²SCAN, with spin–orbit coupling: 5.60 eV, against 5.64 eV without it. With it the least direct gap is 5.64 eV.", "In r²SCAN the coupling raises the formation energy by 0.007 eV per atom, to −2.415."]}, "run_times": {"this_calculation": ["The learned potential PET-MAD, first guess at the structure, which DFT may not use (42 atoms): 15 s on 4 vCPUs (AMD EPYC).", "r²SCAN single point, 2 runs (42 atoms): 7 s (3×3×3 k-mesh, spin-polarised) and 7 s (80 k-points) on 16 vCPUs (AMD EPYC).", "r²SCAN single point (42 atoms, 3×3×3 k-mesh): 9 s on 4 vCPUs (AMD EPYC).", "r²SCAN relaxation (42 atoms, 3×3×3 k-mesh, 5 steps): 12 s on 16 vCPUs (AMD EPYC).", "r²SCAN single point with band energies, 3 runs (42 atoms, 3×3×3 k-mesh): from 7 s (bands at 19 k-points) to 19 s (bands at 48 k-points) on 16 vCPUs, summing to 34 s.", "r²SCAN+SOC single point with band energies (42 atoms, 3×3×3 k-mesh, bands at 12 k-points): 18 s on 16 vCPUs (AMD EPYC).", "Together these used 22 vCPU-minutes."]}}